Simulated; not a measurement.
{"formula": "Cu2SiSeS2", "space_group": "Imm2", "property": "point defect", "of": {"defect": "Pm on Cu's site"}, "method": {"name": "r²SCAN supercell at one k-point, searched from several starting structures in PBEsol, corrected for its size, and set against HSE06's band edges, with the 4f electrons of Pm held in the core, as many as Pm³⁺ has", "program": "VASP 6.6.1, with our DFT code for the band edges and the permittivity, and pydefect 0.10.1 for the correction", "known_error": "This sort of defect wasn't checked systematically, but donors' levels deeper than 0.1 eV were 0.4 eV from measured ones on average, and anion vacancies' 0.6 eV; any level at which the 4f shell of Pm gains or loses an electron is missing, and so is any charge that needs one; formation energies were 0.5 eV off for Schottky and Frenkel pairs, nearly all in halides, and a like calculation of neutral oxygen vacancies was 0.8 eV off."}, "notes": ["Charges from +2 to 0 were calculated, in a supercell of 54 atoms whose images lie 11.1 Å apart. There, at one mean-value k-point, away from Γ, VASP relaxed nine defect structures with PBEsol, and then, with r²SCAN, the best at each charge that the defect held. A relaxation stops, often at its first step in the second functional, once it is predicted to gain under 4 meV more in the first or 8 meV in the second, and that gain is counted. One that runs out of steps may have up to 50 meV left. The size correction (after Kumagai and Oba) uses a static permittivity of 9.8 to 12.5 by axis.", "Only the nearest neighbours are listed, so longer bonds may be left out.", "The remaining notes are on the crystal's structure and ground state.", "r²SCAN puts Cu's and Ag's filled d levels too high, so such a compound's gap is typically 0.6 to 1.1 eV too narrow, and can close."], "caution": "Some of these results are doubtful; see the notes after them.", "values": {"host_band_gap_eV": 1.26, "stable_charges": [2, 0], "further_charges_may_be_stable": true, "transition_levels": [{"charges": "+2/0", "above_valence_band_eV": 1.06, "below_conduction_band_eV": 0.2}], "formation_energy_with_fermi_level_at_valence_band_top_eV": {"+2": 1.83, "+1": 2.91, "0": 3.96}, "formation_energy_with_fermi_level_in_mid_gap_eV": 3.1, "growth_for_these_energies": {"favours_the_defect": "most", "chemical_potentials_from_elements_at_0_K_eV": {"Pm": -4.79, "Cu": -0.02}, "in_equilibrium_with": ["solid Cu₄Si from our own calculations", "solid SiSe₂ (structure by analogy)", "solid Pm₃CuSiS₇ (structure by analogy)"]}, "capture_of_a_carrier": {"charge_before": 0, "captures": "hole", "zero_phonon_line_eV": 1.05, "relaxation_energy_eV": 0.5, "mean_phonon_energy_meV": null, "huang_rhys_factor": null, "classical_barrier_to_nonradiative_capture_eV": null, "emission_peak_if_radiative_eV": 0.55, "emission_width_at_300_K_eV": 0.4}}, "structure": {"cell": {"a": 3.745, "b": 11.056, "c": 5.371}, "sites": [["Cu", "4d", 0, 0.3252, 0], ["Si", "2a", 0, 0, 0.0602], ["Se", "2b", 0, 0.5, 0.2856], ["S", "4d", 0, 0.1631, 0.2632]], "relaxed_in": "r²SCAN", "starting_structure": "a calculated one, made by putting other elements into a structure from the Materials Project or the Crystallography Open Database and relaxing it with the learned potential PET-OMat"}, "ground_state": {"method": "r²SCAN", "program": "our DFT code", "energy_above_hull_meV_per_atom": 5, "magnetic_order": "none"}, "notes_on_the_results": {"notes": ["Aligned by the mean electrostatic potential, HSE06's valence-band top lies 0.69 eV below r²SCAN's, and its conduction-band bottom 0.07 eV above r²SCAN's, whose gap is 0.50 eV with the supercell's settings. Unless it is said below, a deep level stays put while those edges move, so its depth changes by that edge's shift.", "The level (+2/0) takes more than one electron at once, but there the charge +1 lies 0.01 eV higher, so near that a negative U isn't shown.", "At a charge of +2, it has 3 S at 2.59 to 2.64 Å and 1 Se at 3.10 Å, where Cu had 3 S at 2.27 Å and 1 Se at 2.47 Å, and lies 0.9 Å off the site. At a charge of 0, it has 3 S at 2.63 to 3.06 Å, 1 Se at 2.76 Å, 1 Si at 2.86 Å and 1 Cu at 3.11 Å, where Cu had 3 S at 2.27 Å and 1 Se at 2.47 Å, and lies 1.0 Å off the site.", "These energies put the crystal 5 meV per atom above its competing phases of other formulas, which is within the functional's error, so it is taken as level with them, which narrows the chemical potentials' range or fixes them.", "At a charge of 0 the defect can capture a hole from the valence-band top, which frees 1.05 eV. The atoms then rearrange, by 23.3 amu^½ Å in mass-weighted distance, and give 0.50 eV to phonons, so the emission peaks at 0.55 eV. Of that relaxation, 0.06 eV is the correction for the cell's size, mostly for the ions' polarisation beyond it. The motion and its forces are only those within the cell. An atom moves by 1.5 Å or more, so that distance is too long if a like site lies nearer. By the forces that set off that motion, the phonons' mean energy is 33 meV, and so the Huang–Rhys factor is 15. That makes the band 0.30 eV wide at half its height in the cold, and 0.40 eV at 300 K. The two states' parabolas cross 0.15 eV up, which is the classical barrier to capture without light. Any error in HSE06's gap passes into these energies. This capture is at the level (+1/0), 1.05 eV above the valence-band top and 0.21 eV below the conduction-band bottom. That isn't among the levels above, since the state at a charge of +1 misses being stable by 0.01 eV where it comes nearest. In that state, with one unpaired electron and 41% of the atoms' spin on one Pm and one Si, it has 3 S at 2.62 to 2.64 Å, 1 Si at 2.93 Å, 2 Cu at 3.09 to 3.15 Å and 3 Se at 3.26 to 3.29 Å, where Cu had 3 S at 2.27 Å and 1 Se at 2.47 Å, and lies 1.1 Å off the site. One pair of parabolas doesn't describe so long a move, so the phonons' energy, the Huang–Rhys factor and the barrier can't be trusted. This isn't the light of a transition within Pm's own d or f shells, which wasn't calculated. In our tests in GaN, this method's emission peaks were 0.15 to 0.9 eV too low.", "The 4f electrons of Pm are held in the core, so any band edge, level or trapping that they would bring is left out. No run was made at a negative charge, since the search stops where PBEsol shows no level of the defect's own for more electrons, so such a state isn't ruled out.", "These further numbers aren't settled. At a charge of +1 the search for a trapped electron found one that is bound by 0.36 eV, but only 17% of it lies on its leading atom. The distortion that traps the electron costs 0.40 eV, so that its light would peak at 0.50 eV.", "Another form of this crystal is 5 meV per atom lower, so this one may be unstable to a distortion that this supercell can't hold."]}, "run_times": {"this_property": ["Our DFT code, r²SCAN single point (6 atoms, 72 k-points): 6 s on 4 vCPUs (Intel Xeon 6975P-C).", "Our DFT code, HSE06 single point with band energies (6 atoms, 135 k-points, bands at 1 k-point): 36 s on 16 vCPUs (AMD EPYC).", "Our DFT code, r²SCAN single point with band energies (6 atoms, 243 k-points, bands at 4 k-points): 10 s on 4 vCPUs (AMD EPYC).", "Our DFT code, r²SCAN DFPT Γ-point phonons, permittivity and Born charges with their ground state (6 atoms, 320 k-points, further k-points of its own for the field's response): 2.4 min on 4 vCPUs (Intel Xeon 6975P-C).", "pydefect, finite-size charge corrections, 16 runs: 2 to 3 s each on 4 vCPUs, summing to 34 s.", "Its runs, timed or not, include those on the perfect crystal, and any on an element, but not those behind its hull of competing phases."]}}